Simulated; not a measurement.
{"formula": "Sc3HfAl8", "space_group": "P3m1", "property": "orbital make-up of the electronic states", "method": {"name": "r²SCAN, with Löwdin's projections of the states", "program": "our DFT code", "known_error": "In our tests on 61 crystals, our DFT code and VASP agreed within 0.05 eV on a centre and 1 point on a share nine times in ten, but another choice of orbitals often changes a share by 10 to 60% of itself, and typically moves a centre by 0.1 eV, or by 0.3 for an early metal's d and 0.7 for a metal's p."}, "notes": ["Our DFT code projects the states on free atoms' orbitals, made orthogonal by Löwdin's method, and our own script averages over energy, so counts and shares are approximate.", "A shell's centre is the mean energy of the middle 80% of its filled states, over all its element's atoms, and its marks are the means around their 10% and 90% points. Its count includes its share of the bonds, so a formally empty shell has one too.", "Energies are from the Fermi level, and states are counted down to −17 eV. A shell may have gaps between its marks, so its centre is a mean and needn't be a level. Weight in a distant band can pull a mark far out, and the centre too.", "Densities of states are of both spins, and are converged to about 5%, except beside narrow peaks and in dips. Those at the Fermi level are averaged over about 0.1 eV, so beside a steep edge they take in its tail.", "The rest of the states lies in shells that aren't named, such as most elements' outer s, or in no orbital, as between the atoms. Most metals' empty p shells aren't projected on, so their neighbours' counts and shares take in part of that weight.", "The d shell of Sc is wide enough to take in part of the neighbours' states, so its weight in the filled states and at the Fermi level can be too high.", "These states are calculated without spin–orbit coupling, which would split Hf 5d."], "caution": "The crystal's structure or ground state is in some doubt; see the notes after the results.", "structure": {"cell": {"a": 5.299, "c": 8.738}, "sites": [["Sc", "1a", 0, 0, 0], ["Sc", "1a", 0, 0, 0.3672], ["Sc", "1b", "1/3", "2/3", 0.5028], ["Hf", "1b", "1/3", "2/3", 0.8677], ["Al", "1c", "2/3", "1/3", 0.4346], ["Al", "1c", "2/3", "1/3", 0.9345], ["Al", "3d", 0.4957, 0.5043, 0.1819], ["Al", "3d", 0.8372, 0.1628, 0.6874]], "relaxed_in": "r²SCAN", "starting_structure": "a calculated one from the Alexandria database"}, "values": {"filled_shells": {"Sc 3d": {"electrons_per_atom": 1.9, "centre_eV": -1.48, "lower_mark_eV": -4.7, "upper_mark_eV": -0.2}, "Hf 5d": {"electrons_per_atom": 3.2, "centre_eV": -1.79, "lower_mark_eV": -5.1, "upper_mark_eV": -0.3}, "Al 3p": {"electrons_per_atom": 2.4, "centre_eV": -3.55, "lower_mark_eV": -7.6, "upper_mark_eV": -0.9}}, "states_at_the_fermi_level_per_eV_per_atom": 0.47, "mean_states_per_eV_per_atom_in_ranges_from_the_fermi_level": {"−1.5 to 0 eV": 0.55, "−0.3 to 0 eV": 0.5, "0 to 0.3 eV": 0.42, "0 to 1.5 eV": 0.52}, "shares_at_the_fermi_level_percent": {"Sc 3d": 48, "Al 3p": 23, "Hf 5d": 17, "the rest": 11}, "states_at_the_fermi_level_per_eV_per_atom_of_its_element": {"Sc 3d": 0.9, "Hf 5d": 0.98, "Al 3p": 0.16}}, "ground_state": {"method": "r²SCAN", "program": "our DFT code", "energy_above_hull_meV_per_atom": 12, "magnetic_order": "none"}, "notes_on_the_results": {"notes": ["Within 1.5 eV of the Fermi level the density of states, per eV and atom and averaged over about 0.1 eV, is highest (0.76) at +1.20 eV. Within 1.5 eV of the Fermi level it is lowest (0.26) at +0.60 eV.", "The remaining notes are on the crystal's structure and ground state.", "Another structure of this formula, one from Alexandria in space group R3m, lies 9 meV per atom below the crystal."]}, "run_times": {"this_property": ["Our DFT code, r²SCAN single point with density of states (12 atoms, 256 k-points, 1,568-point k-mesh for the density of states): 46 s on 16 vCPUs (Intel Xeon)."]}}